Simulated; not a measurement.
{"stack_from_the_bottom_up": "Mo(110) | about 28 O atoms per nm² | Cu(111)", "subject": "The electrical resistance and the adhesion of a join that holds foreign atoms, such as an etch, a precursor or the air leaves, as at the floor of a via in a chip's wiring.", "series": ["Mo(110) | about 28 O atoms per nm² | another conductor (what changes is that conductor, and with it the match of the lattices)", "Cu(111) | about 28 O atoms per nm² | another conductor (what changes is that conductor, and with it the match of the lattices)", "O between Mo(110) and Cu(111) (what changes is its amount)"], "method": {"structure": "Plane-wave PAW r²SCAN in our DFT code, at 0 K, with a smooth cutoff centred on 540 eV and no spin–orbit coupling. The slab has 153 atoms and 77 Å², with vacuum beyond it and a dipole correction. Its crystals share one plane lattice, at which each bulk was relaxed along the normal. Each lead's outer planes keep that bulk's spacing, and the upper ones move as one block. The rest was relaxed with 12 k-points in the plane and 0.2 eV of Gaussian smearing, with spin. The candidate forms were ranked without spin, and only the lowest few were tried with it.", "search": "The learned potentials PET-MAD-XS and PET-MAD proposed forms, in 1,980 relaxations and short anneals. Those varied each crystal's translation and twin, the foreign atoms' places, and the number of each lead's atoms at its face (by whole formula units), which come from or go to its bulk. 2 of 4 independent searches ended within 0.01 J/m² of PET-MAD's lowest. r²SCAN relaxed 12 forms, and the lowest that kept both leads' crystals whole is given, whose start PET-MAD had put 0.05 J/m² over its own. The faces, their orientation and the repeat were chosen, and the foreign atoms were kept at the join and from forming a gas's molecules, so their loss wasn't tried.", "resistance": "Landauer transmission at zero bias between two semi-infinite perfect crystals, from plane-wave PAW DFT in our DFT code, in r²SCAN, PBEsol and LDA, all on one structure. The junction's potential comes from a slab of 278 atoms, with about 15 Å or more of each crystal, k-points that span 38 Å or more, a Gaussian smearing of 0.1 eV and no search for lower electronic states. Each crystal's potential comes from a bulk run of its own. The plane waves fade out smoothly around 540 eV in r²SCAN, 510 eV in PBEsol and 540 eV in LDA. The conductance per area, G, is averaged over the electrons' energies at 300 K, with the atoms at rest, and is summed over 58 inequivalent k-points in r²SCAN, on a fixed mesh of 14×8. With G₁ and G₂ the perfect crystals' ballistic conductances, the specific resistance is 1/G − (1/G₁ + 1/G₂)/2, a formula that takes the arriving electrons' directions to be randomised. G is both spins' sum, as if they mixed freely in the crystals. 1 fΩ m² is 10⁻¹⁵ Ω m².", "adhesion": "The work of separation is the least that was found for a cut at the join, with the foreign atoms free to take any place on either face, so a fast crack may need more. The leads' atoms only relax after each such move, though that can rebuild a face. None comes from or goes to the bulk on parting, so the faces keep any vacancies of the join. The potentials relaxed 699 partings, and r²SCAN their best 6. Those came from two independent searches, whose works differed by 0.02 J/m² (3.5%). They tried other places for the foreign atoms only in cuts that ran among them or within about a plane of the nearest, though then from any depth, and only relaxed the other cuts. Each half keeps the stack's plane lattice, and was shaken and relaxed by r²SCAN, with no other search for reconstructions. The energies are single points with 22 k-points and 0.15 eV of smearing, extrapolated to none, each with a search for lower electronic states, which tries other magnetic orders in r²SCAN only. PBEsol and RPBE use r²SCAN's structures, scaled evenly to their own mean volume of the two leads."}, "checks_and_errors": {"resistance": "This method missed its lab check. On sharp joins of 27 pairs of elemental metals, the main method differed from the resistances measured in cold, mostly sputtered multilayers by a factor of 1.8 on average, with 16 too high, and several off by over threefold. A magnet counted by a quarter of the sum of its two spins' resistances. Without the 4 pairs that mix most in those samples the mean factor was 1.6. Where two pairs' measurements differ by over 75%, it ordered them rightly 83% of the time. Through a layer of h-BN it was many orders of magnitude under the one measurement, whose transferred sheet may not have been in clean contact. We found no usable measurement for a conducting liner, a residue or a compound's join. As a second code, SIESTA with TBtrans repeated 88 of our smaller junctions in PBEsol, on the same structures and by the same formula. Of those, 53 had a liner or residue, and 81 were drawn at random. It gave no result on 2 more. It hadn't finished 2 more. Our DFT code's whole resistance differed from SIESTA's by a median 1.9%, and by at most 17%.", "adhesion": "Works of adhesion missed our lab check, on 12 similar pairs, nearly all with Cu. Clean cells at 0 K differed from the measurements, most of which were made hot, by 99% of their size on average (10 too high).", "our_tests_of_these_stacks": "In 12 stacks, longer leads with refined k-points moved the resistance by under 4%, but by 9% through graphene. In eight, denser k-points moved the work by under 1%. The structure is far less sure. Nearly tied forms have differed twofold in resistance. In ten such joins a repeat of 1.6 to 2 times the area, with nearly the same amount, changed the resistance by a median 11% and by up to 33%. It changed the work by a median 11% and by up to 43%, except that the weakest join's doubled. Those changes include any misses of the searches. In 12 drawn at random, a search of twice the effort from another seed ended over 0.01 J/m² lower twice and higher twice, by up to 0.09 J/m² (about 4% of a typical work). ", "limits": "A join with foreign atoms is in the lowest form that was found with the conductors' faces free to rearrange, and not as a process would leave it. Leads of one conductor are aligned or twinned, so their clean join has no ordinary grain boundary and little or no resistance, whereas two conductors' has its own. The repeat is too small for wide islands. Semilocal functionals can make an oxide or a halide conduct too well."}, "layers_in_r²SCAN": {"lower Mo": {"crystal": "bcc", "surface_cells": 11, "principal_strains_in_the_plane_percent": [1.7, -1.5], "strain_along_the_normal_percent": 0.0}, "O": {"atoms": {"O": 22}, "atoms_per_nm2": 28.4, "range_of_their_heights_A": 3.39}, "upper Cu": {"crystal": "fcc", "surface_cells": 14, "principal_strains_in_the_plane_percent": [1.5, -1.7], "strain_along_the_normal_percent": 0.0, "least_angle_between_its_closest_rows_and_those_of_the_crystal_below_deg": 4}, "atoms_added_to_the_lower_and_the_upper_lead's_perfect_face": [6, 0]}, "resistance": {"by_method": {"r²SCAN": {"specific_resistance_fOhm_m2": 6.99, "conductance_per_fOhm_m2": 0.127, "perfect_crystal's_ballistic_conductance_per_fOhm_m2": {"lower Mo": 1.15, "upper Cu": 1.12}, "percent_of_channels_reflected": {"lower Mo": 89.0, "upper Cu": 88.6}, "percent_that_must_reflect_for_want_of_a_channel_at_the_same_wavevector_of_this_cell": {"lower Mo": 8.0, "upper Cu": 5.0}, "specific_resistance_by_spin_fOhm_m2": {"up": 13.5, "down": 14.5}, "change_in_the_resistance_on_every_other_k_point_percent": -0.9}, "PBEsol": {"specific_resistance_fOhm_m2": 4.63, "conductance_per_fOhm_m2": 0.1819, "perfect_crystal's_ballistic_conductance_per_fOhm_m2": {"lower Mo": 1.2, "upper Cu": 1.11}, "percent_of_channels_reflected": {"lower Mo": 84.8, "upper Cu": 83.7}, "percent_that_must_reflect_for_want_of_a_channel_at_the_same_wavevector_of_this_cell": {"lower Mo": 10.0, "upper Cu": 3.0}, "specific_resistance_by_spin_fOhm_m2": {"up": 9.6, "down": 8.94}, "change_in_the_resistance_on_every_other_k_point_percent": 0.8}, "LDA": {"specific_resistance_fOhm_m2": 4.42, "conductance_per_fOhm_m2": 0.1893, "perfect_crystal's_ballistic_conductance_per_fOhm_m2": {"lower Mo": 1.21, "upper Cu": 1.12}, "percent_of_channels_reflected": {"lower Mo": 84.4, "upper Cu": 83.0}, "percent_that_must_reflect_for_want_of_a_channel_at_the_same_wavevector_of_this_cell": {"lower Mo": 11.0, "upper Cu": 3.0}, "specific_resistance_by_spin_fOhm_m2": {"up": 8.84, "down": 8.84}, "change_in_the_resistance_on_every_other_k_point_percent": 0.9}}, "range_across_methods_as_percent_of_their_mean": 48.1, "what_it_adds_to_a_via_of_10_by_10_nm_in_r²SCAN_ohm": 69.9, "spin": "r²SCAN's resistance is with spin, and with moments of up to 1.2 μB at or near the join. Without spin the same structure has 5.12 fΩ m² (27% less). PBEsol kept moments too, so the value without spin needn't be the truer one.", "r²SCAN_without_spin": {"specific_resistance_fOhm_m2": 5.12, "conductance_per_fOhm_m2": 0.1667, "perfect_crystal's_ballistic_conductance_per_fOhm_m2": {"lower Mo": 1.15, "upper Cu": 1.12}, "percent_of_channels_reflected": {"lower Mo": 85.5, "upper Cu": 85.1}, "percent_that_must_reflect_for_want_of_a_channel_at_the_same_wavevector_of_this_cell": {"lower Mo": 8.0, "upper Cu": 5.0}, "change_in_the_resistance_on_every_other_k_point_percent": -0.7}}, "adhesion": {"the weakest cut": {"work_of_separation_J_m2": {"r²SCAN": 0.57, "PBEsol": 0.54, "RPBE": -0.15}, "O_atoms_on_each_half": {"lower": 22, "upper": 0}, "outer_layers_of_each_relaxed_half_ending_at_its_face": {"lower": "10 O + 6 Mo (over 1.3 Å) / 1 O", "upper": "14 Cu / 14 Cu / 14 Cu"}, "work_functions_of_the_parted_faces_in_r²SCAN_eV": {"lower half": 5.74, "upper half": 4.85}}}, "other_low_forms": [{"r²SCAN_energy_over_the_given_form_J_m2": 0.006, "atoms_added_to_the_lower_and_the_upper_lead's_perfect_face": [7, 0], "r²SCAN_specific_resistance_fOhm_m2": 5.71}, {"r²SCAN_energy_over_the_given_form_J_m2": 0.046, "atoms_added_to_the_lower_and_the_upper_lead's_perfect_face": [7, 0], "r²SCAN_specific_resistance_fOhm_m2": 4.54}], "with_copper_for_comparison": {"Cu(111) | about 28 O atoms per nm² | Cu(111)": {"specific_resistance_fOhm_m2": {"r²SCAN": 71.8, "PBEsol": 53.6, "LAK": 84.1}, "work_of_separation_J_m2": {"r²SCAN": 1.22, "PBEsol": 1.03, "RPBE": 0.43}, "notes": ["On parting, 21 Cu of the leads moved by over 1 Å (up to 3.6), and the work includes whatever that rebuilding gains."]}}, "bonds_and_charges_in_r²SCAN": {"O": {"its_atoms": {"O": {"atoms": 22, "mean_bader_charge_e": -1.09, "mean_hirshfeld_moment_muB": 0.01}}, "their_neighbours": {"O-O": {"shortest_A": 2.47}, "O-Cu": {"shortest_A": 1.97, "within_2.38_A": {"for_each_atom": 0.3, "mean_A": 2.1}}, "O-Mo": {"shortest_A": 1.72, "within_2.53_A": {"for_each_atom": 2.9, "mean_A": 2.06}}}, "the_leads'_atoms_within_its_range_of_heights": {"Mo": {"atoms": 6, "mean_bader_charge_e": 2.19, "mean_hirshfeld_moment_muB": 0.38}}, "the_leads'_atoms_that_it_touches_beyond_that_range": {"Mo": {"atoms": 11, "mean_bader_charge_e": 0.8, "mean_hirshfeld_moment_muB": 0.01}, "Cu": {"atoms": 7, "mean_bader_charge_e": 0.18, "mean_hirshfeld_moment_muB": 0.0}}}, "the leads' deeper relaxed planes": {"lower Mo": {"Mo": {"atoms": 22, "mean_bader_charge_e": 0.03, "mean_hirshfeld_moment_muB": 0.0}}, "upper Cu": {"Cu": {"atoms": 28, "mean_bader_charge_e": 0.01, "mean_hirshfeld_moment_muB": 0.0}}}, "net_bader_charge_e_per_nm2": {"O": -30.9}}, "notes": ["From the bottom up, the repeat's layers of atoms around the O are 11 Mo / 11 Mo / 11 O / 11 O + 6 Mo (over 1.9 Å) / 14 Cu / 14 Cu, with 2.2, 1.3, 2.4, 2.5 and 2.0 Å between their mean heights. One plane there is crossed by no bond of under 3.09 Å between the leads' atoms.", "On parting, 5 Mo of the leads moved by over 1 Å (up to 2.2), and the work includes whatever that rebuilding gains.", "A small or negative work, as in RPBE, is unsure, since these methods have no long-range dispersion and only r²SCAN relaxed the gap. A negative one can mean that the rearranged halves lie lower, or that the faces repel at that gap in that method.", "In PBEsol and LDA: some or all of the moments that the run started with faded.", "The largest moment between the leads is 1.2 μB in r²SCAN, 0.5 μB in PBEsol and 0.0 μB in LDA.", "r²SCAN found moments of up to 1.2 μB in the stack, counting the slab's far faces.", "PBEsol found moments of up to 0.4 μB in the stack, counting the slab's far faces.", "RPBE found moments of up to 1.0 μB in the stack, counting the slab's far faces."], "structure": {"about": "The relaxed slab. Its first 22 atoms and its next 28 are perfect crystal, which the lower and the upper lead continue.", "cell_A": [[6.7784, 0.0, 0.0], [-0.1807, 11.4158, 0.0], [0.0, 0.0, 37.0]], "atoms_A": [["Mo", 1.15, 5.189, 8.729], ["Mo", 3.632, 4.151, 8.729], ["Mo", 6.113, 3.113, 8.729], ["Mo", 1.816, 2.076, 8.729], ["Mo", 4.297, 1.038, 8.729], ["Mo", 0.0, 0.0, 8.729], ["Mo", 2.301, 10.378, 8.729], ["Mo", 4.782, 9.34, 8.729], ["Mo", 0.485, 8.302, 8.729], ["Mo", 2.966, 7.265, 8.729], ["Mo", 5.447, 6.227, 8.729], ["Mo", 1.483, 3.632, 6.5], ["Mo", 3.964, 2.595, 6.5], ["Mo", 6.446, 1.557, 6.5], ["Mo", 2.149, 0.519, 6.5], ["Mo", 4.449, 10.897, 6.5], ["Mo", 0.152, 9.859, 6.5], ["Mo", 2.633, 8.821, 6.5], ["Mo", 5.115, 7.784, 6.5], ["Mo", 0.818, 6.746, 6.5], ["Mo", 3.299, 5.708, 6.5], ["Mo", 5.78, 4.67, 6.5], ["Cu", 1.061, 1.039, 27.833], ["Cu", 3.494, 0.224, 27.833], ["Cu", 5.747, 10.824, 27.833], ["Cu", 1.403, 10.009, 27.833], ["Cu", 3.836, 9.194, 27.833], ["Cu", 6.27, 8.378, 27.833], ["Cu", 1.926, 7.563, 27.833], ["Cu", 4.359, 6.747, 27.833], ["Cu", 0.015, 5.932, 27.833], ["Cu", 2.449, 5.117, 27.833], ["Cu", 4.882, 4.301, 27.833], ["Cu", 0.538, 3.486, 27.833], ["Cu", 2.971, 2.67, 27.833], ["Cu", 5.405, 1.855, 27.833], ["Cu", 6.408, 0.805, 29.898], ["Cu", 2.063, -0.011, 29.898], ["Cu", 4.316, 10.59, 29.898], ["Cu", -0.028, 9.774, 29.898], ["Cu", 2.406, 8.959, 29.898], ["Cu", 4.839, 8.143, 29.898], ["Cu", 0.495, 7.328, 29.898], ["Cu", 2.928, 6.513, 29.898], ["Cu", 5.362, 5.697, 29.898], ["Cu", 1.018, 4.882, 29.898], ["Cu", 3.451, 4.066, 29.898], ["Cu", 5.885, 3.251, 29.898], ["Cu", 1.541, 2.436, 29.898], ["Cu", 3.974, 1.62, 29.898], ["Mo", 0.006, 9.871, 15.474], ["Mo", 2.49, 8.694, 15.307], ["Mo", 4.993, 7.79, 15.493], ["Mo", 0.673, 6.69, 15.427], ["Mo", 3.166, 5.699, 15.483], ["Mo", 5.628, 4.698, 15.433], ["Mo", 1.358, 3.559, 15.307], ["Mo", 3.841, 2.531, 15.493], ["Mo", 6.279, 1.421, 15.471], ["Mo", 1.999, 0.563, 15.458], ["Mo", 4.286, 10.834, 15.368], ["Mo", 0.434, 8.302, 13.187], ["Mo", 2.945, 7.255, 13.19], ["Mo", 5.417, 6.23, 13.207], ["Mo", 1.124, 5.196, 13.177], ["Mo", 3.608, 4.159, 13.224], ["Mo", 6.067, 3.106, 13.203], ["Mo", 1.789, 2.063, 13.176], ["Mo", 4.266, 1.058, 13.199], ["Mo", 6.743, -0.008, 13.209], ["Mo", 2.252, 10.377, 13.19], ["Mo", 4.76, 9.336, 13.179], ["Mo", 0.817, 6.746, 10.955], ["Mo", 3.307, 5.703, 10.949], ["Mo", 5.78, 4.671, 10.954], ["Mo", 1.489, 3.634, 10.951], ["Mo", 3.967, 2.592, 10.958], ["Mo", 6.442, 1.556, 10.951], ["Mo", 2.148, 0.519, 10.957], ["Mo", 4.453, 10.897, 10.948], ["Mo", 0.155, 9.859, 10.95], ["Mo", 2.634, 8.821, 10.948], ["Mo", 5.109, 7.782, 10.949], ["Cu", 5.336, 1.772, 21.633], ["Cu", 1.01, 0.951, 21.826], ["Cu", 3.364, 0.167, 21.56], ["Cu", 5.688, 10.801, 21.494], ["Cu", 1.334, 9.938, 21.618], ["Cu", 3.772, 9.1, 21.518], ["Cu", 6.22, 8.306, 21.591], ["Cu", 1.891, 7.42, 21.54], ["Cu", 4.311, 6.574, 21.558], ["Cu", 0.013, 5.8, 21.869], ["Cu", 2.367, 4.972, 21.729], ["Cu", 4.814, 4.164, 21.786], ["Cu", 0.5, 3.378, 21.805], ["Cu", 2.859, 2.566, 21.762], ["Cu", 3.92, 1.489, 23.693], ["Cu", 6.308, 0.702, 23.722], ["Cu", 1.85, 11.268, 23.755], ["Cu", 4.265, 10.475, 23.575], ["Cu", -0.106, 9.69, 23.633], ["Cu", 2.362, 8.848, 23.609], ["Cu", 4.777, 8.034, 23.605], ["Cu", 0.449, 7.281, 23.732], ["Cu", 2.878, 6.424, 23.661], ["Cu", 5.278, 5.597, 23.755], ["Cu", 0.966, 4.772, 23.824], ["Cu", 3.381, 3.959, 23.77], ["Cu", 5.822, 3.138, 23.779], ["Cu", 1.48, 2.312, 23.813], ["Cu", 2.5, 1.259, 25.795], ["Cu", 4.909, 0.441, 25.768], ["Cu", 0.389, 11.057, 25.761], ["Cu", 2.857, 10.224, 25.75], ["Cu", 5.265, 9.431, 25.727], ["Cu", 0.934, 8.643, 25.758], ["Cu", 3.361, 7.806, 25.737], ["Cu", 5.781, 7.002, 25.761], ["Cu", 1.449, 6.194, 25.778], ["Cu", 3.859, 5.365, 25.79], ["Cu", 6.294, 4.543, 25.813], ["Cu", 1.962, 3.718, 25.824], ["Cu", 4.387, 2.895, 25.789], ["Cu", 0.039, 2.084, 25.807], ["O", 3.433, 7.483, 16.78], ["O", 5.031, 3.107, 20.005], ["O", 6.655, 4.837, 18.787], ["Mo", 4.548, 4.413, 18.875], ["O", 5.215, 9.569, 16.75], ["O", 1.617, 5.198, 16.676], ["O", 2.271, 2.284, 16.761], ["O", 3.763, 9.208, 19.555], ["O", 0.77, 2.045, 19.07], ["O", 1.844, 7.184, 19.259], ["O", 4.667, 6.068, 19.586], ["O", 1.204, 9.878, 19.058], ["O", 4.227, 4.277, 16.868], ["Mo", 0.098, 6.642, 19.575], ["O", 6.598, 3.183, 16.616], ["O", 2.724, 4.108, 19.029], ["O", 2.766, 10.437, 16.769], ["Mo", 4.05, 10.728, 18.354], ["O", 2.977, 0.374, 19.14], ["O", 6.103, 8.174, 19.55], ["O", 4.752, 0.976, 16.769], ["O", 5.93, 6.377, 16.66], ["O", 1.006, 8.392, 16.674], ["O", 5.654, 11.18, 19.388], ["O", 0.514, 0.109, 16.712], ["Mo", 1.2, 3.58, 18.087], ["Mo", 2.432, 8.816, 18.186], ["Mo", 0.9, 0.236, 19.461]]}, "run_times": ["r²SCAN relaxation of a bulk crystal, in our DFT code, 2 runs (1 atoms): 4 to 5 s each on 8 vCPUs (AMD EPYC).", "r²SCAN relaxation of the bulk crystals on their common plane lattice, in our DFT code (1 atoms): 91 s on 8 vCPUs (AMD EPYC).", "search for the stack's forms with the learned potentials PET-MAD-XS and PET-MAD, 4 runs (150 to 154 atoms): 6,682 to 8,836 s each on 16 vCPUs (AMD EPYC).", "r²SCAN relaxation of the stack, in our DFT code, 15 runs (149 to 155 atoms): 68 to 110 s each on one H200.", "r²SCAN single point of a strained bulk crystal, in our DFT code, 2 runs (1 atoms): 96 to 146 s each on 8 vCPUs (AMD EPYC).", "r²SCAN single point, in our DFT code, 8 runs (70 to 154 atoms): 46 to 358 s each on one H200.", "search for the weakest cut with the learned potentials PET-MAD-XS and PET-MAD, 2 runs (153 atoms): 626 to 742 s each on 16 vCPUs (AMD EPYC).", "r²SCAN relaxation of one of the parted halves, in our DFT code, 12 runs (66 to 87 atoms): 9 to 27 s each on one H200.", "PBEsol relaxation of a bulk crystal, in our DFT code, 2 runs (1 atoms): 4 to 7 s each on 8 vCPUs (AMD EPYC).", "PBEsol single point, in our DFT code, 3 runs (70 to 153 atoms): 23 to 60 s each on one H200.", "RPBE relaxation of a bulk crystal, in our DFT code, 2 runs (1 atoms): 5 to 6 s each on 8 vCPUs (AMD EPYC).", "RPBE single point, in our DFT code, 3 runs (70 to 153 atoms): 23 to 55 s each on one H200.", "r²SCAN transmission in our DFT code, 3 runs (278 to 279 atoms): 337 to 363 s each on one H200.", "PBEsol transmission in our DFT code (278 atoms): 271 s on one H200.", "LDA transmission in our DFT code (278 atoms): 304 s on one H200.", "r²SCAN transmission in our DFT code (278 atoms): 154 s on one H100."]}